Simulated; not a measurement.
{"formula": "AgCoPO4", "space_group": "I-4", "property": "Bader charges", "method": {"name": "r²SCAN+U (U = 2.3 eV on Co), with Bader's analysis of the density", "program": "our DFT code", "known_error": "In our tests on over 100 crystals, our DFT code's and VASP's mean charges of an element differed by 0.01 e in the median, and by about 0.3 e at most, in perchlorates, where our DFT code's match a calculation with all the electrons."}, "notes": ["A Bader charge is not an oxidation state: in a salt it's usually smaller, and in an alloy it also counts how the atoms share the space.", "Our own script averages the atoms' charges, and gives any maximum of the density on a bond between two like atoms of a non-metal or metalloid to those atoms.", "The remaining notes are on the crystal's structure and ground state.", "In our tests on oxides, the gap in r²SCAN with a U missed measured ones by 0.5 eV on average, and was about as often too wide as too narrow.", "r²SCAN+U can choose the wrong magnetic order, or give one to a crystal that really has none."], "caution": "The crystal's structure or ground state is in some doubt; see the notes after the results.", "values": {"mean_charges_e": {"Ag": 0.71, "Co": 1.44, "P": 3.87, "O": -1.5}, "mean_basin_volumes_Å3": {"Ag": 20.9, "Co": 11.8, "P": 2.8, "O": 15.5}}, "structure": {"cell": {"a": 5.193, "c": 7.44}, "sites": [["Ag", "2a", 0, 0, 0], ["Co", "2b", 0, 0, 0.5], ["P", "2c", 0, 0.5, 0.25], ["O", "8g", 0.1382, 0.2962, 0.3661]], "relaxed_in": "r²SCAN+U (U = 2.3 eV on Co)", "starting_structure": "a calculated one from the Alexandria database"}, "ground_state": {"method": "r²SCAN+U", "program": "our DFT code", "energy_above_hull_meV_per_atom": 23, "magnetic_order": "antiferromagnetic"}, "notes_on_the_results": {"notes": ["The basins leave out 3% of the cell, where the density is under 0.001 electrons per bohr³.", "The remaining notes are on the crystal's structure and ground state.", "The crystal lies 23 meV per atom above another structure of this formula, a measured one (COD 1007137) in space group P-1."]}, "run_times": {"this_property": ["Our DFT code, r²SCAN+U single point with Bader charges (14 atoms, 200 k-points, spin-polarised): 24 s on 16 vCPUs (Intel Xeon)."]}}